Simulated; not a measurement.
{"formula": "Y3Co2Si7", "space_group": "Cmmm", "property": "electric field gradients and quadrupole couplings", "method": {"name": "r²SCAN", "program": "dft", "known_error": "In our tests on 74 crystals, 83 quadrupole couplings of various elements lay typically 10% from the measured ones, and within 25% four times in five, though small ones can be far off."}, "notes": ["The gradients are for atoms at rest. Vzz is the tensor's principal value of largest size. A coupling is the size of eQVzz/h, for the isotope's tabulated quadrupole moment Q (Stone, IAEA, INDC(NDS)-0833, 2021). A site's number counts its element's sites in the structure's order.", "The remaining notes are on the crystal's structure and ground state.", "r²SCAN puts the magnetic metals Cr, Fe and Co too low in energy beside many of their compounds, so one that has been made can seem unstable, most of all where that element is among its competing phases."], "caution": "Some of these results are doubtful; see the notes after them.", "structure": {"cell": {"a": 3.986, "b": 24.469, "c": 4.05}, "sites": [["Y", "2a", 0, 0, 0], ["Y", "4j", 0, 0.3155, 0.5], ["Co", "4i", 0, 0.1284, 0], ["Si", "2c", 0.5, 0, 0.5], ["Si", "4i", 0, 0.221, 0], ["Si", "4i", 0, 0.4106, 0], ["Si", "4j", 0, 0.0894, 0.5]], "relaxed_in": "r²SCAN", "starting_structure": "a calculated one from the Alexandria database"}, "values": {"sites": {"Y1": {"Vzz_1e21_V_per_m2": -2.17, "asymmetry": 0.6}, "Y2": {"Vzz_1e21_V_per_m2": -0.87, "asymmetry": 0.65}, "Co": {"Vzz_1e21_V_per_m2": 0.97, "asymmetry": 0.68, "Vzz_axis": "along c", "isotope": "59Co", "quadrupole_coupling_size_MHz": 9.84, "highest_NQR_line_MHz": 2.01}, "Si1": {"Vzz_1e21_V_per_m2": 3.7, "asymmetry": 0.21}, "Si2": {"Vzz_1e21_V_per_m2": 2.78, "asymmetry": 0.24}, "Si3": {"Vzz_1e21_V_per_m2": 6.71, "asymmetry": 0.45}, "Si4": {"Vzz_1e21_V_per_m2": 5.72, "asymmetry": 0.37}}}, "ground_state": {"method": "r²SCAN", "program": "dft", "energy_above_hull_meV_per_atom": 47, "magnetic_order": "none"}, "notes_on_the_results": {"notes": ["At Co, a coarser mesh of k-points changes the gradient by 9%.", "By Löwdin's projections, Co's d orbitals hold 8.08 electrons, and dxy + dx²−y² − (dxz + dyz)/2 − dz² is +0.03, with z along the axis of Vzz. These counts move charge from anions to cations, so they compare only between sites with like neighbours, and to about 0.03 electron. A positive imbalance makes Vzz more positive, but uneven p orbitals, which aren't counted, often outweigh it.", "At Y1, Y2, Si1, Si2, Si3 and Si4, a coarser mesh of k-points may change the gradient by up to a quarter, or by 0.04 × 10²¹ V/m² where it is small."]}, "run_times": {"this_property": ["r²SCAN single point with electric field gradients, 2 runs (12 atoms): 9 s (560 k-points) and 15 s (960 k-points) on 16 vCPUs (AMD EPYC).", "r²SCAN single point (12 atoms, 560 k-points): 9 s on 16 vCPUs (AMD EPYC).", "Together these used 8.8 vCPU-minutes."]}}